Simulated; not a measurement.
{"formula": "CaRh3Cu2", "space_group": "P6/mmm", "property": "magnetocrystalline anisotropy and orbital moments", "method": {"name": "r²SCAN with spin–orbit coupling, in the projected form, by second variation, summed by tetrahedra, without the spins' canting", "program": "dft", "known_error": "On 20 ferromagnetic metals in our tests, given their measured structures and orders, it had the measured easy direction for 16 and the anisotropy constant within a factor of two for 10, but another order can reverse its sign. r²SCAN has no unique form for spins that can tilt. On 60 random magnets with small cells, in the DFT code but with smearing, older PAW data and coarser k-meshes, the spin–orbit part in its multicollinear form, which we trust less, differed from the projected form's by a median of 21%, and had the other sign for 6."}, "notes": ["The anisotropy is for 0 K, and includes the dipolar energy. We haven't tested the orbital moments against measurements.", "The remaining notes are on the crystal's structure and ground state.", "r²SCAN can give a metal moments that are too large, or that the real one lacks, and can choose the wrong order."], "caution": "The crystal's structure or ground state is in some doubt; see the notes after the results.", "values": {"anisotropy_constant_MJ_per_m3": -0.15, "anisotropy_energy_meV_per_magnetic_atom": -0.03, "easy_plane_at_right_angles_to": "c", "direction_is_clear_of_the_k_point_error": false, "orbital_moments_μB": {"spins along c": {"Rh": 0.049}, "spins along a": {"Rh": 0.066}}}, "structure": {"cell": {"a": 5.216, "c": 4.089}, "sites": [["Ca", "1a", 0, 0, 0], ["Rh", "3g", 0.5, 0, 0.5], ["Cu", "2c", "1/3", "2/3", 0]], "relaxed_in": "r²SCAN", "starting_structure": "a calculated one from the Alexandria database"}, "ground_state": {"method": "r²SCAN", "program": "dft", "energy_above_hull_meV_per_atom": 85, "magnetic_order": "antiferromagnetic"}, "notes_on_the_results": {"notes": ["In the calculated order, spins are parallel out to 2.61 Å, and opposed in all of the Rh–Rh pairs at 4.09 Å and in none at 4.52 Å. The real crystal's pattern can be another.", "Spin–orbit coupling is added to the collinear state by second variation. In r²SCAN the spin moments within atomic spheres are Rh ±0.51 μB.", "The spins come out lying in the plane at right angles to c. Along c they cost 0.0302 meV per magnetic atom more, so K = −0.151 MJ/m³, to within about 0.084 from the k-points and how they are summed. K is too near its error, so which direction is easier isn't settled.", "In meV per magnetic atom, the energy along a less that along c is made of −0.059 from spin–orbit coupling in second variation with smearing, +0.034 from removing the smearing and −0.005 from the dipolar fields between the atoms (without a sample's shape). Half the change in each element's spin–orbit energy is Ca −0.001, Rh −0.072, Cu −0.015. That splits what two elements cause together equally between them, and would add up to the first part if second order were exact. Here the shares add up to −0.088, which is far from it, so they are at best a rough guide to which element causes the anisotropy.", "Orbital moments are means over a site's atoms, projected on orthogonalised (Löwdin) atomic orbitals, in second variation, and positive where parallel to the atom's spin.", "The dipolar part is summed over the spin density of the run without spin–orbit coupling. It leaves out each atom's field on itself, taking an atom to be all the points that lie nearest to it.", "In its projected form, r²SCAN sees the spin density only along the direction that is being tested, so a tilt of the spins away from that direction has no exchange field. Symmetry lets the spins cant when they lie along some of these directions. The projected form leaves out the energy of that canting, which can exceed the whole anisotropy, and reverse its sign.", "The finest k-mesh has 6,615 points. The directions' energies are summed on it by tetrahedra, which have no smearing but converge more slowly with the k-mesh. The density, the spin and orbital moments and the elements' shares have a Gaussian smearing of 0.1 eV. The PAW data and the cutoff, of 495 eV, are the defaults of the DFT code.", "The remaining notes are on the crystal's structure and ground state.", "The ground state leaves out spin–orbit coupling, which is strong on Rh, and can change or remove the moments, and with them the order and any gap."]}, "run_times": {"this_property": ["r²SCAN single point (12 atoms, 245 k-points, spin-polarised): 37 s on 4 vCPUs (Intel Xeon).", "NumPy and SciPy, dipolar sum over the spin density: 9 s on 4 vCPUs (Intel Xeon).", "r²SCAN single point with force-theorem magnetic anisotropy, continued from the converged state, 2 runs (12 atoms, 245 k-points, spin-polarised): 5.5 min (1,960-point k-mesh for the non-self-consistent bands) and 10 min (6,615-point k-mesh for the non-self-consistent bands) on 4 vCPUs (Intel Xeon).", "Together these used 66 vCPU-minutes."]}}